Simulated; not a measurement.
{"formula": "Ca2Pt7AlP3", "space_group": "I-4m2", "property": "surface energy and work function", "of": {"face": "(1 0 1)", "terminations": ["Pt, with P at 0.33 Å, Pt at 0.53 Å, Pt at 0.82 Å, Pt at 1.10 Å, P at 1.30 Å, Pt at 1.64 Å and P at 1.81 Å beneath it as cut", "Ca, with Pt at 0.37 Å, Al at 0.66 Å, Pt at 0.94 Å, Ca at 1.32 Å and P at 1.65 Å beneath it as cut"]}, "method": {"name": "r²SCAN on a slab", "program": "dft", "known_error": "In our r²SCAN tests, work functions were 0.2 eV too low on average and up to 0.7 (37 faces of 16 crystals), and five elements' mean surface energies within 21% of measurement; compounds' are untested."}, "notes": ["The surface stress is rough: in our test on one face of a metal, it went from 0.8 to 1.9 N/m with the mesh and the thickness.", "The cut breaks 11.0 Pt–Pt (2.78 to 2.83 Å), 9.1 Ca–P (3.02 to 3.08 Å), 7.3 Pt–Al (2.78 to 2.83 Å) and 5.5 Pt–P (2.32 to 2.43 Å) bonds per nm², for the two new faces together.", "The slab's two sides differ, so its energy and stress are their means, and any pair of numbers is in the order of the terminations.", "The slab is bare and stoichiometric. A learned potential (PET-OMat) chose its cut and starting positions, from which r²SCAN relaxed it, with its middle held. A reconstruction may have been missed, and no other thickness was tried.", "The values leave out spin–orbit coupling."], "structure": {"cell": {"a": 4.008, "c": 26.998}, "sites": [["Ca", "4e", 0, 0, 0.3339], ["Pt", "2a", 0, 0, 0], ["Pt", "4e", 0, 0, 0.2064], ["Pt", "4f", 0, 0.5, 0.0711], ["Pt", "4f", 0, 0.5, 0.5731], ["Al", "2b", 0, 0, 0.5], ["P", "2c", 0, 0.5, 0.25], ["P", "4e", 0, 0, 0.1219]], "relaxed_in": "r²SCAN", "starting_structure": "a calculated one from the Materials Project", "slab": {"atoms": 39, "thickness_A": 11.9, "surface_cell": {"a": 4.01, "b": 13.79, "gamma": 98.4}}}, "values": {"mean_surface_energy_J_per_m2": 1.38, "work_function_eV": [5.19, 3.21], "mean_tensile_surface_stress_averaged_over_directions_N_per_m": 1.5, "outer_atoms_move_out_from_slab_middle_A": [{"Pt": -0.16}, {"Ca": 0.0}]}, "ground_state": {"method": "r²SCAN", "program": "dft", "energy_above_hull_meV_per_atom": 0, "magnetic_order": "none"}, "notes_on_the_results": {"notes": ["Another cut of this face gives 1.36 J/m², as the mean of its two sides."]}, "run_times": {"this_property": ["The learned potential PET-OMat, first guess at the structure, which DFT may not use (13 atoms): 8 s on 4 vCPUs (AMD EPYC).", "The learned potential PET-OMat, screening and relaxations of candidate slabs, 3 runs (at most 112 atoms): from 57 s (1 face) to 7.2 min (12 faces) on 16 vCPUs (AMD EPYC), summing to 9.7 min.", "r²SCAN relaxation in a fixed cell, 5 runs (cell with vacuum): from 20 s (13 atoms, 81 k-points, 5 steps) to 3.2 min (65 atoms, 21 k-points, 7 steps) on 16 vCPUs, summing to 9.5 min.", "r²SCAN single point, 10 runs: from 14 s (13 atoms, 196 k-points, cell with vacuum) to 3.3 min (26 atoms, 490 k-points) on 16 vCPUs, summing to 17 min.", "Together these used 9.6 vCPU-hours.", "These runs were for 5 cuts of its faces together."]}}